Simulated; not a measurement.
{"film": "amorphous In–Ga–Zn oxide (In:Ga:Zn = 1:4:1)", "defect": "a proton", "series": "Protons in whole cells of amorphous In–Ga–Zn oxides, from film to film", "method": "Plane-wave PAW DFT in our DFT code, at the one k-point (¼, ¼, ¼) and at the film's own fixed lattice. r²SCAN found the structures, with the middle of a smooth cutoff at 330 eV in the searches and then at 540 eV. HSE06, DD-PBE0 and HISS are single points at those structures, at 510 eV. DD-PBE0 has 1/ε∞ = 0.294 of exact exchange, by the film's calculated ε∞, and HISS is a double range-separated hybrid. An even number of electrons was relaxed without spin, and then tested for a lower magnetic state in r²SCAN, but not in the hybrids. \"HSE06, relaxed\" has each structure converged again in HSE06. The search alone was at the k-point (½, ½, ½). A site is named by the metals about its O in the perfect film. The proton was relaxed from three starts on every O, and from more on the lower ones, with no anneal of the film. The hydride was relaxed in holes throughout the cell, and again about the lowest. A minimum or a hop wasn't kept if its atoms that move over 0.5 Å are 20 or more, and form a chain across the cell, and so join their own images. A glass can relax for good when it's disturbed. So at low or limiting minima the defect was undone and the film relaxed, and any gain of over 0.05 eV was added back there, and at each minimum that is nearer to that film than to the first. That test can miss a gain, so a low site may still owe some of its depth to one. It can also find a gain that a form hadn't taken, which puts that form too high. At −1, H was also searched throughout the cell as a hydroxyl beside two electrons that metals trap, mostly by drawing two metals together as the O between them made way. That search was at (¼, ¼, ¼), and passed over any form whose undoing left the glass itself lower. Each such form has its own correction for images. It had no hops, so how fast it arises is unknown. Hops between those minima were then tried in rounds, the likeliest to carry the flow first, by nudged elastic bands or from guessed saddles, and each saddle was converged and relaxed down both sides. It gets the lesser of their gains, and lies no lower than either. A converged elastic band also joins its own ends, at its top, and a low one that failed to was run longer, with twice the images. A band can step over a narrow saddle or a gain, or pass through a minimum or a hop that spans the cell, and so may join its ends too low. The search paired only minima whose O lie within 3.5 Å in the perfect film, and tried at most two hops between two O. But the film can shift two O together, so a last stage also allowed pairs whose O lie further apart, and any hop that was guessed to be low. It tried those that were likely to lower the way across, in up to six rounds. The long-range barrier is the top of the lowest way that was found from a site to its own periodic image, over the cell's lowest site, without the zero-point energy. The diffusivity D is that of one defect in equilibrium on the whole periodic network, as the mean of three axes. The search aims at the lowest way in any direction, so D is often that of one channel, which repeats from cell to cell. Rates are from harmonic transition-state theory with quantum modes and no thermal expansion, times Skodje and Truhlar's tunnelling factor for a parabolic barrier. A prefactor is one saddle's rate divided by exp(−barrier/kT), so it includes the zero-point energy, which the barrier leaves out. Every method's rate has r²SCAN's prefactor, in which any other mode within 15 cm⁻¹ of zero counts as 15. The modes are the whole cell's, at the search's settings. A site's share of the time includes its vibrations' free energy, and a rate from the lowest site counts only for that site's share. Only the sites and saddles that matter most were converged at 540 eV, and have their own hybrids and modes. The rest keep the search's energies, moved as those moved on average, though a hybrid can reorder them by a few tenths of an eV. A linear fit of ours, of the hybrids' energies to interatomic distances, then picked any further minima of charge +1 that a hybrid might put under the lowest, and up to three of those were converged too. One was passed over if it lay in another relaxed film, or if its own or a neighbour's undoing showed a gain in r²SCAN, or by that fit one of over half its depth in a hybrid. No value is the fit's. It also picked saddles to converge, where their assumed heights made a hybrid's way across seem too low or too high. A step's free energy is never taken as lower than that of either end. Where unconverged minima more than halved D in that way, the weightiest were converged too. A missed hop would make D too low, and a missed deeper site too high. A real film also has rarer and deeper sites than one cell, and other defects that trap, so fewer defects should move more slowly there. A formation energy has the Fermi level at the same method's conduction edge, with the atoms at rest, counts O from ½O₂ and H from ½H₂, and has Kumagai and Oba's correction for a charge's images, as the mean over the cell's converged structures at that charge. The level is the Fermi level at which the lowest forms that were found at the two charges tie, wherever they lie in the cell. It's counted from that edge, so one in the gap is negative. D at the edge is for the Fermi level at the conduction edge, if the proton freely becomes the cell's lowest hydride or, where that was searched, its lowest hydroxyl beside two trapped electrons, which are assumed not to move. It counts H's own three modes in each. A hydride can in fact hop, which may raise it by several decades where the (+1/−1) level is in the gap, while a lower form at −1 would lower it. In, Ga and Zn count as bonded to O within 2.65, 2.35 and 2.5 Å, and to H within 2.45, 2.2 and 2.25. A bond to O is broken or made if it passes that by 0.15 Å on both sides.", "film's_making": "The film is modelled by 8 cubic, periodic and stoichiometric cells of 174 atoms, with no surface and no hydrogen of their own. A learned potential cooled each from a melt, at 10 K/ps from 1,900 to 700 K, at no pressure. r²SCAN relaxed the cells to zero pressure, though a cube keeps a shear stress of about 1 GPa, and aged them: it put a vacancy (neutral, and +2) or a proton at each O, or a hydride beside each metal atom, relaxed, undid that and relaxed again, and kept any form that was over 0.04 eV lower with no O–O or metal–metal bond. A wider search can still find lower ones. A sputtered or ALD film isn't made so, and its structure may differ.", "known_errors": "In six cells of different compositions, r²SCAN's search went on with more starts at every O and about 70% more hops, but within its limits on which minima it pairs. That moved the barrier by at most 0.04 eV (3%), and D at 300 °C by at most 0.4 of a decade. An anneal by a learned potential, of 32 ps at up to 900 K, then led to a deeper site in two, by 0.12 and 0.18 eV (9 and 15% of the barrier, and about a decade in D), or in all six, by up to 0.5, if changes that span the cell count. In 14 cells the lowest site and the two weightiest saddles were converged again in a cell eight times as large, in r²SCAN at the lower cutoff and with no new search. The heights of 27 saddles moved by 0.12 eV (root mean square; 9% of the mean barrier), and by up to 0.3, while 1 didn't converge. None of those cells was of lowered density. Some of a site's depth in a hybrid may be a gain of the film's that r²SCAN lacks. The remaining tests were of single hops in such films. At the full cutoff and with opposite finite differences, 12 hops' r²SCAN prefactors moved by 0.08 of a decade (root mean square; 20%), but the harmonic approximation itself wasn't tested. At the same structures, 31 r²SCAN barriers differed in VASP by 0.05 eV (root mean square; 6%). Against the RPA at the same structures, 36 barriers of defects with H were on average 12% lower in r²SCAN, and 7 to 8% in HSE06 and DD-PBE0, while HISS's scattered by 12%. For 24 of bare vacancies, the root mean square difference was 5% in HSE06 and DD-PBE0, 10% in r²SCAN and 14% in HISS.", "lab_check": "For H⁺ in crystalline In₂O₃, HSE06's diffusivity at 450 °C was 6 times the measured one, within our bar of 30 times, but its activation energy was 44% (0.21 eV) too high, which misses our bar of 25%. In amorphous InGaZnO₄, HSE06's diffusivity (a geometric mean of eight cells) was off from four measured ones by a factor of 12 (from the logarithms' root mean square), within the bar of 30, being about 12 times too low at 100 °C and 19 times too high at 400. Its activation energy was 54% (0.44 eV) over the slope through those four, which misses the bar of 25%, and the other methods' were 46 to 68% over. The search was widened after the first comparison, in which HSE06 had a factor of 14 and 61%. The four are from one study, by way of a later paper's figure, of films rich in H whose ratio we took to be 1:1:1, and don't lie on one line: deuterium's slope up to 200 °C is 0.89 eV, and H's from 300 °C is 1.29. In crystalline ZnO, where we set no bar as measured slopes disagree, HSE06's diffusivity at 300 °C was about 85 times two measured ones, which traps may lower. Models of films' anneals and transistors' drift that were built on like calculations have missed their tests against measurements.", "cell": {"name": "cell 4", "atoms": "In12 Ga48 Zn12 O102", "side_Å": 12.87, "film's_density_g/cm³": 5.53, "defects_per_cm³": "5e+20"}, "search": "456 relaxations and 368 tried hops (8 of them in the last stage) gave 295 minima and 287 saddles that were kept. Of those, 5 sites and 11 tops were converged at 540 eV and kept, which in r²SCAN at 300 °C have 100% of the defect's time and 77% of the resistance. The main ones are given.", "lowest_sites": [{"site": "O 133 (Ga2Zn)", "hydrogen": [{"nearest_O_Å": 0.985, "next_O_Å": 1.76, "between_those_O_Å": 2.74, "nearest_O's_metals": "Ga at 1.94 Å (5 O), Zn at 2.00 Å (5 O)", "Bader_charge_e": 0.62}], "film's_change": {"furthest_move": "Zn by 1.82 Å", "move_over_0.5_Å": "1 Zn and 2 O", "bonds_broken": "2 Ga–O and 2 Zn–O", "bonds_made": "3 Zn–O"}, "over_the_lowest_eV": {"r²SCAN": 0.0, "HSE06": 0.0, "DD-PBE0": 0.0, "HISS": 0.0, "HSE06, relaxed": 0.0}, "share_of_the_defect's_time_in_r²SCAN": {"100 °C": "86%", "400 °C": "47%"}}, {"site": "O 133 (Ga2Zn)", "hydrogen": [{"nearest_O_Å": 0.989, "next_O_Å": 1.69, "between_those_O_Å": 2.66, "nearest_O's_metals": "Ga at 1.94 Å (5 O), Zn at 1.99 Å (4 O)", "Bader_charge_e": 0.62}], "film's_change": {"furthest_move": "Zn by 1.26 Å", "move_over_0.5_Å": "1 Zn and 2 O", "bonds_broken": "1 Ga–O and 1 Zn–O", "bonds_made": "1 Zn–O"}, "over_the_lowest_eV": {"r²SCAN": 0.07, "HSE06": 0.09, "DD-PBE0": 0.1, "HISS": 0.13, "HSE06, relaxed": 0.08}, "share_of_the_defect's_time_in_r²SCAN": {"100 °C": "6%", "400 °C": "7%"}}, {"site": "O 133 (Ga2Zn)", "hydrogen": [{"nearest_O_Å": 0.998, "next_O_Å": 1.61, "between_those_O_Å": 2.59, "nearest_O's_metals": "Ga at 1.93 Å (5 O), Zn at 2.00 Å (4 O)", "Bader_charge_e": 0.63}], "film's_change": {"furthest_move": "Zn by 1.24 Å", "move_over_0.5_Å": "3 Zn, 3 O and 1 Ga", "bonds_broken": "4 Ga–O and 3 Zn–O", "bonds_made": "1 Ga–O and 5 Zn–O"}, "over_the_lowest_eV": {"r²SCAN": 0.15, "HSE06": 0.15, "DD-PBE0": 0.13, "HISS": 0.07, "HSE06, relaxed": 0.14}, "share_of_the_defect's_time_in_r²SCAN": {"100 °C": "6%", "400 °C": "28%"}}], "lowest_way_across_in_r²SCAN": {"steps": 16, "sites": "O 84 (InGaZn), O 123 (Ga3), O 138 (Ga2Zn), O 88 (InGa2), O 110 (Ga3), O 133 (Ga2Zn), O 115 (Ga3Zn2), O 82 (Ga2Zn), O 77 (InGa2), O 84 (InGaZn)"}, "limiting_steps": [{"step": "the proton moves to another O", "top": "a saddle", "sites": ["Ga2Zn", "In2Ga"], "H_moves_Å": 2.95, "film's_change": {"furthest_move": "Zn by 1.23 Å", "move_over_0.5_Å": "1 Zn, 2 O and 1 Ga", "bonds_broken": "1 Zn–O", "bonds_made": "1 Ga–O and 1 Zn–O"}, "hydrogen": [{"nearest_O_Å": 1.18, "next_O_Å": 1.35, "between_those_O_Å": 2.47, "nearest_O's_metals": "Ga at 2.00 Å (4 O), In at 2.15 Å (6 O), In at 2.28 Å (6 O)", "Bader_charge_e": 0.59}], "atoms_within_3.5_Å_of_the_moving_H_xyz": "H 0.00 0.00 0.00; O 0.08 -1.10 -0.41; O 0.09 0.99 0.91; Ga -0.29 -1.34 1.54; Ga 1.59 1.78 0.23; O 0.80 1.78 -1.58; O -1.88 -0.39 1.66; O 1.51 -1.26 1.83; Ga -0.92 1.47 -2.10; O -2.16 1.58 -0.67; In 2.31 -1.58 -0.26; O 2.81 0.43 -0.37; Zn -1.40 1.63 1.97; In -1.00 -1.99 -2.04; O -1.36 -0.07 -2.91; O -2.84 -1.51 -0.78; Ga -3.31 0.18 -0.23", "imaginary_wavenumber_cm⁻¹": 1094, "over_the_lowest_site_eV": {"r²SCAN": 1.73, "HSE06": 1.87, "DD-PBE0": 1.92, "HISS": 2.08, "HSE06, relaxed": 1.87}, "prefactor_from_r²SCAN's_lowest_site_THz": {"100 °C": 2000.0, "200 °C": 620.0, "300 °C": 320.0, "400 °C": 210.0}, "share_of_the_network's_resistance_in_r²SCAN": {"100 °C": "27%", "400 °C": "15%"}}, {"step": "the proton moves to another O, with its O–H bond whole at the top", "top": "a saddle", "sites": ["InGa2", "InGaZn"], "H_moves_Å": 1.68, "film's_change": {"furthest_move": "O by 0.64 Å", "move_over_0.5_Å": "3 O, 1 Ga, 1 Zn and 1 In", "bonds_broken": "1 Zn–O", "bonds_made": "1 In–O, 1 Ga–O and 1 Zn–O"}, "hydrogen": [{"nearest_O_Å": 1.016, "next_O_Å": 1.59, "between_those_O_Å": 2.53, "nearest_O's_metals": "Ga at 2.03 Å (4 O), Zn at 2.03 Å (4 O), In at 2.14 Å (4 O)", "Bader_charge_e": 0.62}], "atoms_within_3.5_Å_of_the_moving_H_xyz": "H 0.00 0.00 0.00; O -0.74 -0.47 0.52; O 1.16 1.07 -0.10; In -1.48 1.50 0.89; Ga 2.23 -0.31 -0.62; Zn 0.52 -1.69 1.54; O 1.20 -1.46 -1.60; Ga -2.11 -1.79 -0.19; Ga -0.24 -0.88 -2.62; O -0.60 0.91 -2.62; O 2.46 -1.17 1.09; O -1.73 -1.73 -1.94; Ga 1.44 2.66 0.81; O -0.14 2.81 1.74", "imaginary_wavenumber_cm⁻¹": 75, "over_the_lowest_site_eV": {"r²SCAN": 1.58, "HSE06": 1.6, "DD-PBE0": 1.61, "HISS": 1.68, "HSE06, relaxed": 1.6}, "prefactor_from_r²SCAN's_lowest_site_THz": {"100 °C": 10.0, "200 °C": 8.7, "300 °C": 7.7, "400 °C": 7.0}, "share_of_the_network's_resistance_in_r²SCAN": {"100 °C": "21%", "400 °C": "15%"}, "sets_the_barrier_in": ["r²SCAN", "HSE06", "DD-PBE0", "HSE06, relaxed"]}, {"step": "the proton moves to another O", "top": "a saddle", "sites": ["InGa2", "InGa2"], "H_moves_Å": 2.24, "film's_change": {"furthest_move": "O by 0.48 Å", "bonds_broken": "1 Zn–O", "bonds_made": "1 In–O and 1 Zn–O"}, "hydrogen": [{"nearest_O_Å": 1.182, "next_O_Å": 1.33, "between_those_O_Å": 2.46, "nearest_O's_metals": "Ga at 1.92 Å (4 O), Ga at 1.94 Å (4 O), In at 2.36 Å (6 O)", "Bader_charge_e": 0.61}], "atoms_within_3.5_Å_of_the_moving_H_xyz": "H 0.00 0.00 0.00; O 0.30 -0.90 -0.70; O -0.04 1.25 0.45; In 0.84 1.14 -1.74; Ga 2.06 -1.12 0.08; Ga -1.83 1.67 -0.09; O -2.58 -0.01 0.51; O -1.30 1.33 -1.87; O 2.61 0.48 -0.58; O 1.81 -1.07 1.91; Ga -0.73 -2.04 -1.85; Ga 0.09 -1.13 2.66; O -0.79 -2.34 1.60; Ga -2.29 -1.83 0.66; Ga 0.66 2.75 1.44; O -0.86 0.35 3.16", "imaginary_wavenumber_cm⁻¹": 1107, "over_the_lowest_site_eV": {"r²SCAN": 1.7, "HSE06": 1.81, "DD-PBE0": 1.88, "HISS": 2.08, "HSE06, relaxed": 1.82}, "prefactor_from_r²SCAN's_lowest_site_THz": {"100 °C": 390.0, "200 °C": 120.0, "300 °C": 57.0, "400 °C": 36.0}, "share_of_the_network's_resistance_in_r²SCAN": {"100 °C": "16%", "400 °C": "9%"}}, {"step": "the proton moves to another O", "top": "a saddle", "sites": ["InGa2", "Ga2Zn"], "H_moves_Å": 1.9, "film's_change": {"furthest_move": "Ga by 0.50 Å", "bonds_broken": "1 Zn–O", "bonds_made": "1 In–O, 1 Ga–O and 1 Zn–O"}, "hydrogen": [{"nearest_O_Å": 1.183, "next_O_Å": 1.31, "between_those_O_Å": 2.37, "nearest_O's_metals": "Ga at 1.92 Å (5 O), Ga at 1.95 Å (5 O), In at 2.41 Å (6 O)", "Bader_charge_e": 0.61}], "atoms_within_3.5_Å_of_the_moving_H_xyz": "H 0.00 0.00 0.00; O -0.93 0.18 -0.71; O 0.97 0.59 0.64; Ga -0.57 1.90 0.06; O 0.80 -2.34 0.52; Ga 2.50 0.36 -0.55; O 1.63 -0.80 -1.87; O -1.84 -0.88 1.81; Ga -0.90 -2.37 1.31; Ga 0.99 -2.43 -1.33; In -0.17 -0.21 -2.97; Zn 1.48 0.53 2.65; Ga -2.77 0.32 -1.33; O -1.40 2.21 1.65; Ga -1.49 0.69 2.70; O 0.49 3.13 -0.76; O -0.52 -2.30 -2.37; O 0.31 1.83 -2.89; O -2.14 2.47 -1.11", "imaginary_wavenumber_cm⁻¹": 1176, "over_the_lowest_site_eV": {"r²SCAN": 1.39, "HSE06": 1.48, "DD-PBE0": 1.53, "HISS": 1.71, "HSE06, relaxed": 1.48}, "prefactor_from_r²SCAN's_lowest_site_THz": {"100 °C": 500.0, "200 °C": 130.0, "300 °C": 62.0, "400 °C": 38.0}, "share_of_the_network's_resistance_in_r²SCAN": {"100 °C": "0%", "400 °C": "1%"}, "sets_the_barrier_in": ["HISS"]}], "long-range_barrier_eV": {"r²SCAN": 1.58, "HSE06": 1.6, "DD-PBE0": 1.61, "HISS": 1.71, "HSE06, relaxed": 1.6}, "its_range_across_methods": {"eV": 0.13, "percent_of_their_mean": 8}, "that_barrier_plus_the_lowest_site's_formation_energy_eV": {"r²SCAN": 0.5, "HSE06": 0.66, "DD-PBE0": 1.11, "HISS": 1.0, "HSE06, relaxed": 0.69}, "level_(+1/−1)_between_the_lowest_forms,_with_H⁻_alone_at_−1,_from_the_conduction_edge_eV": {"r²SCAN": 0.98, "HSE06": 0.82, "DD-PBE0": 0.35, "HISS": 0.49, "HSE06, relaxed": 0.79}, "that_level_with_the_lower_of_H⁻_and_a_hydroxyl_beside_two_trapped_electrons_eV": {"r²SCAN": 0.57, "HSE06": 0.33, "DD-PBE0": -0.12, "HISS": 0.04, "HSE06, relaxed": 0.31}, "methods_agree_on_that_one's_sign": false, "diffusivity": {"100 °C": {"log10_of_D_in_cm²/s": {"r²SCAN": -21.9, "HSE06": -22.8, "DD-PBE0": -23.0, "HISS": -24.4, "HSE06, relaxed": -22.8}, "range_in_decades": 2.4, "log10_of_D_at_the_edge": {"r²SCAN": -21.9, "HSE06": -22.8, "DD-PBE0": -26.5, "HISS": -24.4, "HSE06, relaxed": -22.8}, "proton's_over_deuteron's_in_r²SCAN": 2.4}, "200 °C": {"log10_of_D_in_cm²/s": {"r²SCAN": -17.6, "HSE06": -18.3, "DD-PBE0": -18.5, "HISS": -19.8, "HSE06, relaxed": -18.3}, "range_in_decades": 2.2, "log10_of_D_at_the_edge": {"r²SCAN": -17.6, "HSE06": -18.3, "DD-PBE0": -21.2, "HISS": -19.8, "HSE06, relaxed": -18.3}, "proton's_over_deuteron's_in_r²SCAN": 2.0}, "300 °C": {"log10_of_D_in_cm²/s": {"r²SCAN": -14.8, "HSE06": -15.4, "DD-PBE0": -15.6, "HSE06, relaxed": -15.4}, "range_in_decades": 2.0, "log10_of_D_at_the_edge": {"r²SCAN": -14.8, "HSE06": -15.4, "HSE06, relaxed": -15.4}, "proton's_over_deuteron's_in_r²SCAN": 1.8}, "400 °C": {"log10_of_D_in_cm²/s": {"r²SCAN": -12.8, "HSE06": -13.3, "DD-PBE0": -13.6, "HISS": -14.6, "HSE06, relaxed": -13.4}, "range_in_decades": 1.8, "log10_of_D_at_the_edge": {"r²SCAN": -12.8, "HSE06": -13.3, "DD-PBE0": -15.3, "HISS": -14.7, "HSE06, relaxed": -13.4}, "proton's_over_deuteron's_in_r²SCAN": 1.7}}, "Arrhenius_fit_of_D": {"activation_energy_eV": {"r²SCAN": 1.52, "HSE06": 1.57, "DD-PBE0": 1.57, "HISS": 1.61, "HSE06, relaxed": 1.57}, "log10_of_D0_in_cm²/s": {"r²SCAN": -1.4, "HSE06": -1.6, "DD-PBE0": -1.9, "HISS": -2.6, "HSE06, relaxed": -1.6}}, "notes": ["The defect was undone at 35 minima of charge +1, and the film gained under 0.05 eV at each.", "At 1 of these sites and saddles the modes failed, or didn't suit a minimum or a saddle, so the others' stand in."], "run_times": ["rough r²SCAN relaxations of a search, in our DFT code, 39 runs (174 atoms): 7 to 20 s each on one H200.", "rough r²SCAN searches for saddles, from guesses or nudged elastic bands, with their descents, in our DFT code, 116 runs (175 atoms): 26 to 94 s each on one H200.", "rough r²SCAN searches for saddles, from guesses or nudged elastic bands, with their descents, in our DFT code, 4 runs (175 atoms): 46 to 77 s each on one H100.", "rough r²SCAN relaxations of a search, in our DFT code (174 atoms): 9 s on one H100.", "rough r²SCAN searches for saddles, from guesses or nudged elastic bands, with their descents, in our DFT code, 8 runs (175 atoms): 211 to 913 s each on 8 vCPUs (AMD EPYC, Intel Xeon).", "rough r²SCAN relaxations of a search, in our DFT code (174 atoms): 140 s on 8 vCPUs (Intel Xeon).", "r²SCAN relaxation and single point, in our DFT code, 5 runs (175 atoms): 11 to 14 s each on one H200.", "single points in HSE06, DD-PBE0, HISS, with the search for lower states, in our DFT code, 13 runs (175 atoms): 37 to 60 s each on one H200.", "HSE06 relaxation and single point, in our DFT code, 4 runs (175 atoms): 22 to 24 s each on one H200.", "the whole cell's rough r²SCAN force constants, by finite differences, in our DFT code, 13 runs (175 atoms): 118 to 138 s each on one H200.", "HSE06 relaxation and single point, in our DFT code (175 atoms): 23 s on one H100.", "r²SCAN saddle search and single point, in our DFT code, 8 runs (175 atoms): 13 to 16 s each on one H200.", "HSE06 saddle search and single point, in our DFT code, 8 runs (175 atoms): 25 to 63 s each on one H200.", "the molecule H₂ in each method, in our DFT code (2 atoms): 68 s on one H200.", "r²SCAN saddle search and single point, in our DFT code, 3 runs (175 atoms): 211 to 934 s each on 8 vCPUs (AMD EPYC, Intel Xeon).", "single points in HSE06, DD-PBE0, HISS, with the search for lower states, in our DFT code, 3 runs (175 atoms): 39 to 58 s each on one H100.", "HSE06 saddle search and single point, in our DFT code, 3 runs (175 atoms): 31 to 40 s each on one H100.", "the whole cell's rough r²SCAN force constants, by finite differences, in our DFT code, 3 runs (175 atoms): 135 to 147 s each on one H100."]}